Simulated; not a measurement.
{"formula": "TiCrNi6", "space_group": "P-6m2", "property": "plasma frequency and Fermi velocity", "method": {"name": "r²SCAN", "program": "The DFT code and BoltzTraP2 26.3.1", "known_error": "In our tests on 28 metals, its plasma frequencies missed the measured ones by 13% in the median and were mostly too high, most of all in the magnets Fe and FeSn, at 1.7 and 2.6 times the measured."}, "notes": ["BoltzTraP2 interpolated the bands from 4131 irreducible k-points. The sums over the Fermi surface are at 300 K, without spin–orbit coupling. The plasma frequency is Drude's, unscreened. All electrons are taken to have one mean free path λ, which isn't calculated. Correlations that make electrons heavier are left out.", "These are the figures of the magnetic order that is given, and can change much with that order.", "The remaining notes are on the crystal's structure and ground state.", "r²SCAN puts the magnetic metals Cr, Fe and Co too low in energy beside many of their compounds, so one that has been made can seem unstable, most of all where that element is among its competing phases.", "r²SCAN can give a metal moments that are too large, or that the real one lacks, and can choose the wrong order."], "values": {"plasma_frequency_eV": 2.26, "rms_fermi_velocity_1e5_m_per_s": 1.44, "resistivity_times_mean_free_path_1e-16_ohm_m2": 17.3, "lowest_plasma_frequency_eV": 1.9, "highest_plasma_frequency_eV": 2.41, "resistivity_times_mean_free_path_along_best_axis_1e-16_ohm_m2": 16.4, "resistivity_times_mean_free_path_along_worst_axis_1e-16_ohm_m2": 19.4}, "structure": {"cell": {"a": 5.024, "c": 4.091}, "sites": [["Ti", "1a", 0, 0, 0], ["Cr", "1d", "1/3", "2/3", 0.5], ["Ni", "3j", 0.5008, 0.4992, 0], ["Ni", "3k", 0.8287, 0.1713, 0.5]], "relaxed_in": "r²SCAN", "starting_structure": "a calculated one, made by putting other elements into a structure from the Materials Project or the Crystallography Open Database and relaxing it with the learned potential PET-OMat"}, "ground_state": {"method": "r²SCAN", "program": "dft", "energy_above_hull_meV_per_atom": 34, "magnetic_order": "antiferromagnetic"}, "notes_on_the_results": {"notes": ["The plasma frequency is 2.41 eV in the ab plane and 1.90 along c, with a root mean square of 2.26. On their own k-mesh, these sums have 1.06 states per eV and atom at the Fermi level.", "The resistivity times λ is 16.4 × 10⁻¹⁶ Ω m² in the ab plane and 19.4 along c, with a harmonic mean of 17.3."]}, "run_times": {"this_property": ["r²SCAN single point with band energies, 36 runs (16 atoms, 864 k-points, spin-polarised): from 38 s (bands at 48 k-points) to 1.9 min (bands at 295 k-points) on 16 vCPUs, summing to 50 min.", "BoltzTraP2, band interpolation and Boltzmann transport, 5 runs (16 atoms, 32 bands): from 6 s (48 irreducible k-points) to 30 s (1,524 irreducible k-points) on 4 vCPUs (AMD EPYC), summing to 61 s.", "BoltzTraP2, band interpolation and Boltzmann transport (16 atoms, 32 bands, 4,131 irreducible k-points): 3.4 min on 32 vCPUs (AMD EPYC).", "Together these used 15 vCPU-hours."]}}